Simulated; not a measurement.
{"formula": "ScGa7", "space_group": "Fm-3m", "property": "orbital make-up of the electronic states", "method": {"name": "r²SCAN, with Löwdin's projections of the states", "program": "our DFT code", "known_error": "In our tests on 61 crystals, our DFT code and VASP agreed within 0.05 eV on a centre and 1 point on a share nine times in ten, but another choice of orbitals often changes a share by 10 to 60% of itself, and typically moves a centre by 0.1 eV, or by 0.3 for an early metal's d and 0.7 for a metal's p."}, "notes": ["Our DFT code projects the states on free atoms' orbitals, made orthogonal by Löwdin's method, and our own script averages over energy, so counts and shares are approximate.", "A shell's centre is the mean energy of the middle 80% of its filled states, over all its element's atoms, and its marks are the means around their 10% and 90% points. Its count includes its share of the bonds, so a formally empty shell has one too.", "Energies are from the Fermi level, and states are counted down to −17 eV. A shell may have gaps between its marks, so its centre is a mean and needn't be a level. Weight in a distant band can pull a mark far out, and the centre too.", "Densities of states are of both spins, and are converged to about 5%, except beside narrow peaks and in dips. Those at the Fermi level are averaged over about 0.1 eV, so beside a steep edge they take in its tail.", "The rest of the states lies in shells that aren't named, such as most elements' outer s, or in no orbital, as between the atoms. Most metals' empty p shells aren't projected on, so their neighbours' counts and shares take in part of that weight.", "The d shell of Sc is wide enough to take in part of the neighbours' states, so its weight in the filled states and at the Fermi level can be too high."], "values": {"filled_shells": {"Sc 3d": {"electrons_per_atom": 2.0, "centre_eV": -2.2, "lower_mark_eV": -6.2, "upper_mark_eV": -0.3}, "Ga 4s": {"electrons_per_atom": 1.2, "centre_eV": -5.59, "lower_mark_eV": -10.1, "upper_mark_eV": -1.2}, "Ga 4p": {"electrons_per_atom": 1.9, "centre_eV": -4.23, "lower_mark_eV": -9.2, "upper_mark_eV": -0.8}}, "states_at_the_fermi_level_per_eV_per_atom": 0.53, "mean_states_per_eV_per_atom_in_ranges_from_the_fermi_level": {"−1.5 to 0 eV": 0.35, "−0.3 to 0 eV": 0.45, "0 to 0.3 eV": 0.4, "0 to 1.5 eV": 0.48}, "shares_at_the_fermi_level_percent": {"Ga 4p": 54, "Ga 4s": 23, "Sc 3d": 20, "the rest": 3}, "states_at_the_fermi_level_per_eV_per_atom_of_its_element": {"Sc 3d": 0.84, "Ga 4s": 0.14, "Ga 4p": 0.33}}, "structure": {"cell": {"a": 8.252}, "sites": [["Sc", "4a", 0, 0, 0], ["Ga", "4b", 0.5, 0.5, 0.5], ["Ga", "24d", 0, 0.25, 0.25]], "relaxed_in": "r²SCAN", "starting_structure": "a calculated one from the Alexandria database"}, "ground_state": {"method": "r²SCAN", "program": "our DFT code", "energy_above_hull_meV_per_atom": 120, "magnetic_order": "none"}, "notes_on_the_results": {"notes": ["Within 1.5 eV of the Fermi level the density of states, per eV and atom and averaged over about 0.1 eV, is highest (0.64) at +1.25 eV. Within 1.5 eV of the Fermi level it is lowest (0.29) at −1.25 eV."]}, "run_times": {"this_property": ["Our DFT code, r²SCAN single point with density of states (8 atoms, 8×8×8 k-mesh, 14×14×14 k-mesh for the density of states): 23 s on 4 vCPUs (AMD EPYC)."]}}